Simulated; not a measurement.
{"series": "A film of tetragonal (P4mm) BaTiO₃ (001), 17 cation planes thick, ending in BaO, at −2% strain, between two like electrodes", "what_changes": "both electrodes", "about": "These values are gathered from the members' own records, and the series may have further members that aren't given here. A pair of members is compared in the methods that have both. The methods disagree on it if two put it in opposite orders, each by more than any stated margin, and it's otherwise too close to tell if one is within that margin. Signs are counted likewise. A percentage is null where the mean size is within the margin. Agreement between methods doesn't show that they're right.", "quantities": [{"quantity": "the electron barrier at the top electrode, with the polarisation pointing towards it, with HSE06's band edges, in eV", "methods_and_checks": ["Each is a shorted, periodic stack at 0 K, relaxed in r²SCAN+rVV10 in VASP from one domain, with interfaces that the learned potential PET-MAD proposed. The other methods are single points on that structure. The electrodes are strained onto the film, by amounts and in cells that can differ between members. An alloy is one ordered arrangement. A stack with an electrode of pure Fe, Co or Ni has collinear spin, and any other has no spin, even if it's magnetic. A barrier is the distance from the Fermi level to the film's band edge, extrapolated to its outermost cations along the straight line of the electrostatic potential at its middle's atoms, whose slope is the field. In a polar (001) fluorite that line is fitted with a tail from each face, which falls to 31% a plane, so its field is the one that the middle would have without the faces' distortions. The values with HSE06's edges are r²SCAN+rVV10's, moved by HSE06's shift of the edge in the film's bulk, so for one bulk their changes are r²SCAN+rVV10's own. These ideal interfaces miss our marks against measured ones, which are rough, oxidised and full of defects. Our 52 barriers with HSE06's edges are a mean of 0.6 eV (28%) off, counting three that we couldn't calculate as wholly wrong, and their changes between electrodes 0.47 eV (94%), with 71% of signs right. In GaN the Fermi level always came out too near the valence band, by up to 1.2 eV. In our own tests, HSE06 in the whole stack differed from its edges alone by a mean of 0.15 eV, and by up to 0.7 (25%). An electrode twice as thick moved two stacks' barriers by up to 0.07 eV (3%), and Quantum ESPRESSO matched VASP's PBEsol barriers to a mean of 0.01 eV (under 1%). Faces of nearly the same energy can have very different barriers, and the search can miss a lower one. Between HfO₂, Hf₀.₅Zr₀.₅O₂ and ZrO₂ on one electrode, beyond the usual shift between those films, 30% of the barriers differed by over 0.25 eV (14% of their mean), and the worst by 2.5 eV, which can reverse the change on switching. So such a difference may come from the face that was found, and not from the film or electrode."], "members": [{"member": "Pt(001)", "note": "Its cell has 15 Å², with an electrode strained by up to 1%. It has doubts on a band edge that may pin a lower method.", "HSE06's edges on r²SCAN+rVV10's line-up": 1.3}, {"member": "RuO₂-ended SrRuO₃(001)", "note": "Its cell has 15 Å², with an electrode strained by up to 1%. It has doubts on the k-mesh, spin and carriers that may spill into the film in r²SCAN+rVV10.", "HSE06's edges on r²SCAN+rVV10's line-up": 0.4}]}, {"quantity": "the electron barrier at the top electrode, with the polarisation pointing towards it, in eV", "methods_and_checks": ["Each is a shorted, periodic stack at 0 K, relaxed in r²SCAN+rVV10 in VASP from one domain, with interfaces that the learned potential PET-MAD proposed. The other methods are single points on that structure. The electrodes are strained onto the film, by amounts and in cells that can differ between members. An alloy is one ordered arrangement. A stack with an electrode of pure Fe, Co or Ni has collinear spin, and any other has no spin, even if it's magnetic. A barrier is the distance from the Fermi level to the film's band edge, extrapolated to its outermost cations along the straight line of the electrostatic potential at its middle's atoms, whose slope is the field. In a polar (001) fluorite that line is fitted with a tail from each face, which falls to 31% a plane, so its field is the one that the middle would have without the faces' distortions. These ideal interfaces miss our marks against measured ones, which are rough, oxidised and full of defects. Our 52 barriers with HSE06's edges are a mean of 0.6 eV (28%) off, counting three that we couldn't calculate as wholly wrong, and their changes between electrodes 0.47 eV (94%), with 71% of signs right. In GaN the Fermi level always came out too near the valence band, by up to 1.2 eV. In our own tests, HSE06 in the whole stack differed from its edges alone by a mean of 0.15 eV, and by up to 0.7 (25%). An electrode twice as thick moved two stacks' barriers by up to 0.07 eV (3%), and Quantum ESPRESSO matched VASP's PBEsol barriers to a mean of 0.01 eV (under 1%). Faces of nearly the same energy can have very different barriers, and the search can miss a lower one. Between HfO₂, Hf₀.₅Zr₀.₅O₂ and ZrO₂ on one electrode, beyond the usual shift between those films, 30% of the barriers differed by over 0.25 eV (14% of their mean), and the worst by 2.5 eV, which can reverse the change on switching. So such a difference may come from the face that was found, and not from the film or electrode."], "members": [{"member": "Pt(001)", "note": "Its cell has 15 Å², with an electrode strained by up to 1%. It has doubts on a band edge that may pin a lower method.", "r²SCAN+rVV10": 0.9, "PBEsol": 0.72, "LDA": 0.63, "RPBE": 0.74, "TASK": 1.07}, {"member": "RuO₂-ended SrRuO₃(001)", "note": "Its cell has 15 Å², with an electrode strained by up to 1%. It has doubts on the k-mesh, spin and carriers that may spill into the film in r²SCAN+rVV10.", "r²SCAN+rVV10": 0.0, "PBEsol": -0.19, "LDA": -0.24, "RPBE": -0.15, "TASK": 0.09}], "agreement": {"margin": 0.05, "all methods": {"on_each_member's_sign": {"agree": 1, "disagree": 1}, "on_each_pair's_order": {"agree": 1, "disagree": 0}}, "PBEsol against r²SCAN+rVV10": {"on_each_member's_sign": {"agree": 1, "disagree": 0, "too_close_to_tell": 1}, "on_each_pair's_order": {"agree": 1, "disagree": 0}, "mean_difference": -0.185, "mean_absolute_difference_as_percent_of_the_mean_size": 41.1, "mean_absolute_difference_in_changes_between_members_as_percent_of_their_mean_size": 1.1}, "LDA against r²SCAN+rVV10": {"on_each_member's_sign": {"agree": 1, "disagree": 0, "too_close_to_tell": 1}, "on_each_pair's_order": {"agree": 1, "disagree": 0}, "mean_difference": -0.255, "mean_absolute_difference_as_percent_of_the_mean_size": 56.7, "mean_absolute_difference_in_changes_between_members_as_percent_of_their_mean_size": 3.3}, "RPBE against r²SCAN+rVV10": {"on_each_member's_sign": {"agree": 1, "disagree": 0, "too_close_to_tell": 1}, "on_each_pair's_order": {"agree": 1, "disagree": 0}, "mean_difference": -0.155, "mean_absolute_difference_as_percent_of_the_mean_size": 34.4, "mean_absolute_difference_in_changes_between_members_as_percent_of_their_mean_size": 1.1}, "TASK against r²SCAN+rVV10": {"on_each_member's_sign": {"agree": 1, "disagree": 0, "too_close_to_tell": 1}, "on_each_pair's_order": {"agree": 1, "disagree": 0}, "mean_difference": 0.13, "mean_absolute_difference_as_percent_of_the_mean_size": 28.9, "mean_absolute_difference_in_changes_between_members_as_percent_of_their_mean_size": 8.9}}}, {"quantity": "the electron barrier at the top electrode, with the polarisation pointing away from it, with HSE06's band edges, in eV", "methods_and_checks": ["Each is a shorted, periodic stack at 0 K, relaxed in r²SCAN+rVV10 in VASP from one domain, with interfaces that the learned potential PET-MAD proposed. The other methods are single points on that structure. The electrodes are strained onto the film, by amounts and in cells that can differ between members. An alloy is one ordered arrangement. A stack with an electrode of pure Fe, Co or Ni has collinear spin, and any other has no spin, even if it's magnetic. A barrier is the distance from the Fermi level to the film's band edge, extrapolated to its outermost cations along the straight line of the electrostatic potential at its middle's atoms, whose slope is the field. In a polar (001) fluorite that line is fitted with a tail from each face, which falls to 31% a plane, so its field is the one that the middle would have without the faces' distortions. The values with HSE06's edges are r²SCAN+rVV10's, moved by HSE06's shift of the edge in the film's bulk, so for one bulk their changes are r²SCAN+rVV10's own. These ideal interfaces miss our marks against measured ones, which are rough, oxidised and full of defects. Our 52 barriers with HSE06's edges are a mean of 0.6 eV (28%) off, counting three that we couldn't calculate as wholly wrong, and their changes between electrodes 0.47 eV (94%), with 71% of signs right. In GaN the Fermi level always came out too near the valence band, by up to 1.2 eV. In our own tests, HSE06 in the whole stack differed from its edges alone by a mean of 0.15 eV, and by up to 0.7 (25%). An electrode twice as thick moved two stacks' barriers by up to 0.07 eV (3%), and Quantum ESPRESSO matched VASP's PBEsol barriers to a mean of 0.01 eV (under 1%). Faces of nearly the same energy can have very different barriers, and the search can miss a lower one. Between HfO₂, Hf₀.₅Zr₀.₅O₂ and ZrO₂ on one electrode, beyond the usual shift between those films, 30% of the barriers differed by over 0.25 eV (14% of their mean), and the worst by 2.5 eV, which can reverse the change on switching. So such a difference may come from the face that was found, and not from the film or electrode."], "members": [{"member": "Pt(001)", "note": "Its cell has 15 Å², with an electrode strained by up to 1%. It has doubts on a band edge that may pin a lower method.", "HSE06's edges on r²SCAN+rVV10's line-up": 0.83}, {"member": "RuO₂-ended SrRuO₃(001)", "note": "Its cell has 15 Å², with an electrode strained by up to 1%. It has doubts on the k-mesh, spin and carriers that may spill into the film in r²SCAN+rVV10.", "HSE06's edges on r²SCAN+rVV10's line-up": 1.71}]}, {"quantity": "the electron barrier at the top electrode, with the polarisation pointing away from it, in eV", "methods_and_checks": ["Each is a shorted, periodic stack at 0 K, relaxed in r²SCAN+rVV10 in VASP from one domain, with interfaces that the learned potential PET-MAD proposed. The other methods are single points on that structure. The electrodes are strained onto the film, by amounts and in cells that can differ between members. An alloy is one ordered arrangement. A stack with an electrode of pure Fe, Co or Ni has collinear spin, and any other has no spin, even if it's magnetic. A barrier is the distance from the Fermi level to the film's band edge, extrapolated to its outermost cations along the straight line of the electrostatic potential at its middle's atoms, whose slope is the field. In a polar (001) fluorite that line is fitted with a tail from each face, which falls to 31% a plane, so its field is the one that the middle would have without the faces' distortions. These ideal interfaces miss our marks against measured ones, which are rough, oxidised and full of defects. Our 52 barriers with HSE06's edges are a mean of 0.6 eV (28%) off, counting three that we couldn't calculate as wholly wrong, and their changes between electrodes 0.47 eV (94%), with 71% of signs right. In GaN the Fermi level always came out too near the valence band, by up to 1.2 eV. In our own tests, HSE06 in the whole stack differed from its edges alone by a mean of 0.15 eV, and by up to 0.7 (25%). An electrode twice as thick moved two stacks' barriers by up to 0.07 eV (3%), and Quantum ESPRESSO matched VASP's PBEsol barriers to a mean of 0.01 eV (under 1%). Faces of nearly the same energy can have very different barriers, and the search can miss a lower one. Between HfO₂, Hf₀.₅Zr₀.₅O₂ and ZrO₂ on one electrode, beyond the usual shift between those films, 30% of the barriers differed by over 0.25 eV (14% of their mean), and the worst by 2.5 eV, which can reverse the change on switching. So such a difference may come from the face that was found, and not from the film or electrode."], "members": [{"member": "Pt(001)", "note": "Its cell has 15 Å², with an electrode strained by up to 1%. It has doubts on a band edge that may pin a lower method.", "r²SCAN+rVV10": 0.43, "PBEsol": 0.29, "LDA": 0.24, "RPBE": 0.33, "TASK": 0.58}, {"member": "RuO₂-ended SrRuO₃(001)", "note": "Its cell has 15 Å², with an electrode strained by up to 1%. It has doubts on the k-mesh, spin and carriers that may spill into the film in r²SCAN+rVV10.", "r²SCAN+rVV10": 1.31, "PBEsol": 0.97, "LDA": 0.93, "RPBE": 1.06, "TASK": 1.53}], "agreement": {"margin": 0.05, "all methods": {"on_each_member's_sign": {"agree": 2, "disagree": 0}, "on_each_pair's_order": {"agree": 1, "disagree": 0}}, "PBEsol against r²SCAN+rVV10": {"on_each_member's_sign": {"agree": 2, "disagree": 0}, "on_each_pair's_order": {"agree": 1, "disagree": 0}, "mean_difference": -0.24, "mean_absolute_difference_as_percent_of_the_mean_size": 27.6, "mean_absolute_difference_in_changes_between_members_as_percent_of_their_mean_size": 22.7}, "LDA against r²SCAN+rVV10": {"on_each_member's_sign": {"agree": 2, "disagree": 0}, "on_each_pair's_order": {"agree": 1, "disagree": 0}, "mean_difference": -0.285, "mean_absolute_difference_as_percent_of_the_mean_size": 32.8, "mean_absolute_difference_in_changes_between_members_as_percent_of_their_mean_size": 21.6}, "RPBE against r²SCAN+rVV10": {"on_each_member's_sign": {"agree": 2, "disagree": 0}, "on_each_pair's_order": {"agree": 1, "disagree": 0}, "mean_difference": -0.175, "mean_absolute_difference_as_percent_of_the_mean_size": 20.1, "mean_absolute_difference_in_changes_between_members_as_percent_of_their_mean_size": 17.0}, "TASK against r²SCAN+rVV10": {"on_each_member's_sign": {"agree": 2, "disagree": 0}, "on_each_pair's_order": {"agree": 1, "disagree": 0}, "mean_difference": 0.185, "mean_absolute_difference_as_percent_of_the_mean_size": 21.3, "mean_absolute_difference_in_changes_between_members_as_percent_of_their_mean_size": 8.0}}}, {"quantity": "the upward polarisation in the film's middle, as a share of the bulk's at the same strain, after relaxing from the upward state", "methods_and_checks": ["Each is a shorted, periodic stack at 0 K, relaxed in r²SCAN+rVV10 in VASP from one domain, with interfaces that the learned potential PET-MAD proposed. The other methods are single points on that structure. The electrodes are strained onto the film, by amounts and in cells that can differ between members. An alloy is one ordered arrangement. A stack with an electrode of pure Fe, Co or Ni has collinear spin, and any other has no spin, even if it's magnetic. The barriers' changes on switching also miss our mark. Eight are a mean of 0.7 eV (130%) from measured ones, which is worse than guessing no change. SrRuO₃'s screening length on BaTiO₃ is 2.1 and 3.4 times two measured ones. An electrode twice as thick moved two stacks' changes by 0.05 eV (14 and 10%). Faces of nearly the same energy can have very different barriers, and the search can miss a lower one. Between HfO₂, Hf₀.₅Zr₀.₅O₂ and ZrO₂ on one electrode, beyond the usual shift between those films, 30% of the barriers differed by over 0.25 eV (14% of their mean), and the worst by 2.5 eV, which can reverse the change on switching. So such a difference may come from the face that was found, and not from the film or electrode."], "members": [{"member": "Pt(001)", "note": "Its cell has 15 Å², with an electrode strained by up to 1%. It has doubts on a band edge that may pin a lower method.", "r²SCAN+rVV10": 1.07}, {"member": "RuO₂-ended SrRuO₃(001)", "note": "Its cell has 15 Å², with an electrode strained by up to 1%. It has doubts on the k-mesh, spin and carriers that may spill into the film in r²SCAN+rVV10.", "r²SCAN+rVV10": 0.78}]}, {"quantity": "the top electrode's electron barrier with the polarisation pointing away from it, less that with it pointing towards it, in eV", "methods_and_checks": ["Each is a shorted, periodic stack at 0 K, relaxed in r²SCAN+rVV10 in VASP from one domain, with interfaces that the learned potential PET-MAD proposed. The other methods are single points on that structure. The electrodes are strained onto the film, by amounts and in cells that can differ between members. An alloy is one ordered arrangement. A stack with an electrode of pure Fe, Co or Ni has collinear spin, and any other has no spin, even if it's magnetic. A barrier is the distance from the Fermi level to the film's band edge, extrapolated to its outermost cations along the straight line of the electrostatic potential at its middle's atoms, whose slope is the field. In a polar (001) fluorite that line is fitted with a tail from each face, which falls to 31% a plane, so its field is the one that the middle would have without the faces' distortions. A cubic electrode on a perovskite starts from one registry in both polarities, and otherwise each polarity has its own lowest interfaces. A change in their bonding can outweigh the imperfect screening, and reverse the sign. The barriers' changes on switching also miss our mark. Eight are a mean of 0.7 eV (130%) from measured ones, which is worse than guessing no change. SrRuO₃'s screening length on BaTiO₃ is 2.1 and 3.4 times two measured ones. An electrode twice as thick moved two stacks' changes by 0.05 eV (14 and 10%). Faces of nearly the same energy can have very different barriers, and the search can miss a lower one. Between HfO₂, Hf₀.₅Zr₀.₅O₂ and ZrO₂ on one electrode, beyond the usual shift between those films, 30% of the barriers differed by over 0.25 eV (14% of their mean), and the worst by 2.5 eV, which can reverse the change on switching. So such a difference may come from the face that was found, and not from the film or electrode."], "members": [{"member": "Pt(001)", "note": "Its cell has 15 Å², with an electrode strained by up to 1%. It has doubts on a band edge that may pin a lower method.", "r²SCAN+rVV10": -0.46, "PBEsol": -0.43, "LDA": -0.39, "RPBE": -0.41, "TASK": -0.49}, {"member": "RuO₂-ended SrRuO₃(001)", "note": "Its cell has 15 Å², with an electrode strained by up to 1%. It has doubts on the k-mesh, spin and carriers that may spill into the film in r²SCAN+rVV10.", "r²SCAN+rVV10": 1.31, "PBEsol": 1.16, "LDA": 1.16, "RPBE": 1.21, "TASK": 1.45}], "agreement": {"margin": 0.05, "all methods": {"on_each_member's_sign": {"agree": 2, "disagree": 0}, "on_each_pair's_order": {"agree": 1, "disagree": 0}}, "PBEsol against r²SCAN+rVV10": {"on_each_member's_sign": {"agree": 2, "disagree": 0}, "on_each_pair's_order": {"agree": 1, "disagree": 0}, "mean_difference": -0.06, "mean_absolute_difference_as_percent_of_the_mean_size": 10.2, "mean_absolute_difference_in_changes_between_members_as_percent_of_their_mean_size": 10.2}, "LDA against r²SCAN+rVV10": {"on_each_member's_sign": {"agree": 2, "disagree": 0}, "on_each_pair's_order": {"agree": 1, "disagree": 0}, "mean_difference": -0.04, "mean_absolute_difference_as_percent_of_the_mean_size": 12.4, "mean_absolute_difference_in_changes_between_members_as_percent_of_their_mean_size": 12.4}, "RPBE against r²SCAN+rVV10": {"on_each_member's_sign": {"agree": 2, "disagree": 0}, "on_each_pair's_order": {"agree": 1, "disagree": 0}, "mean_difference": -0.025, "mean_absolute_difference_as_percent_of_the_mean_size": 8.5, "mean_absolute_difference_in_changes_between_members_as_percent_of_their_mean_size": 8.5}, "TASK against r²SCAN+rVV10": {"on_each_member's_sign": {"agree": 2, "disagree": 0}, "on_each_pair's_order": {"agree": 1, "disagree": 0}, "mean_difference": 0.055, "mean_absolute_difference_as_percent_of_the_mean_size": 9.6, "mean_absolute_difference_in_changes_between_members_as_percent_of_their_mean_size": 9.6}}}, {"quantity": "the top electrode's effective screening length, in Å", "methods_and_checks": ["Each is a shorted, periodic stack at 0 K, relaxed in r²SCAN+rVV10 in VASP from one domain, with interfaces that the learned potential PET-MAD proposed. The other methods are single points on that structure. The electrodes are strained onto the film, by amounts and in cells that can differ between members. An alloy is one ordered arrangement. A stack with an electrode of pure Fe, Co or Ni has collinear spin, and any other has no spin, even if it's magnetic. A barrier is the distance from the Fermi level to the film's band edge, extrapolated to its outermost cations along the straight line of the electrostatic potential at its middle's atoms, whose slope is the field. In a polar (001) fluorite that line is fitted with a tail from each face, which falls to 31% a plane, so its field is the one that the middle would have without the faces' distortions. The effective screening length is ε₀ times the barrier's change on switching, over the displacement field's. A cubic electrode on a perovskite starts from one registry in both polarities, and otherwise each polarity has its own lowest interfaces. A change in their bonding can outweigh the imperfect screening, and reverse the sign. The barriers' changes on switching also miss our mark. Eight are a mean of 0.7 eV (130%) from measured ones, which is worse than guessing no change. SrRuO₃'s screening length on BaTiO₃ is 2.1 and 3.4 times two measured ones. An electrode twice as thick moved two stacks' changes by 0.05 eV (14 and 10%). Faces of nearly the same energy can have very different barriers, and the search can miss a lower one. Between HfO₂, Hf₀.₅Zr₀.₅O₂ and ZrO₂ on one electrode, beyond the usual shift between those films, 30% of the barriers differed by over 0.25 eV (14% of their mean), and the worst by 2.5 eV, which can reverse the change on switching. So such a difference may come from the face that was found, and not from the film or electrode."], "members": [{"member": "Pt(001)", "note": "Its cell has 15 Å², with an electrode strained by up to 1%. It has doubts on a band edge that may pin a lower method.", "r²SCAN+rVV10": -0.042}, {"member": "RuO₂-ended SrRuO₃(001)", "note": "Its cell has 15 Å², with an electrode strained by up to 1%. It has doubts on the k-mesh, spin and carriers that may spill into the film in r²SCAN+rVV10.", "r²SCAN+rVV10": 0.175}]}, {"quantity": "the field along the polarisation, in MV/cm", "methods_and_checks": ["Each is a shorted, periodic stack at 0 K, relaxed in r²SCAN+rVV10 in VASP from one domain, with interfaces that the learned potential PET-MAD proposed. The other methods are single points on that structure. The electrodes are strained onto the film, by amounts and in cells that can differ between members. An alloy is one ordered arrangement. A stack with an electrode of pure Fe, Co or Ni has collinear spin, and any other has no spin, even if it's magnetic. A barrier is the distance from the Fermi level to the film's band edge, extrapolated to its outermost cations along the straight line of the electrostatic potential at its middle's atoms, whose slope is the field. In a polar (001) fluorite that line is fitted with a tail from each face, which falls to 31% a plane, so its field is the one that the middle would have without the faces' distortions. A cubic electrode on a perovskite starts from one registry in both polarities, and otherwise each polarity has its own lowest interfaces. A change in their bonding can outweigh the imperfect screening, and reverse the sign. The barriers' changes on switching also miss our mark. Eight are a mean of 0.7 eV (130%) from measured ones, which is worse than guessing no change. SrRuO₃'s screening length on BaTiO₃ is 2.1 and 3.4 times two measured ones. An electrode twice as thick moved two stacks' changes by 0.05 eV (14 and 10%). Faces of nearly the same energy can have very different barriers, and the search can miss a lower one. Between HfO₂, Hf₀.₅Zr₀.₅O₂ and ZrO₂ on one electrode, beyond the usual shift between those films, 30% of the barriers differed by over 0.25 eV (14% of their mean), and the worst by 2.5 eV, which can reverse the change on switching. So such a difference may come from the face that was found, and not from the film or electrode."], "members": [{"member": "Pt(001)", "note": "Its cell has 15 Å², with an electrode strained by up to 1%. It has doubts on a band edge that may pin a lower method.", "r²SCAN+rVV10": 1.38, "PBEsol": 1.28, "LDA": 1.15, "RPBE": 1.22, "TASK": 1.44}, {"member": "RuO₂-ended SrRuO₃(001)", "note": "Its cell has 15 Å², with an electrode strained by up to 1%. It has doubts on the k-mesh, spin and carriers that may spill into the film in r²SCAN+rVV10.", "r²SCAN+rVV10": -3.97, "PBEsol": -3.51, "LDA": -3.52, "RPBE": -3.65, "TASK": -4.37}], "agreement": {"margin": 0.3, "all methods": {"on_each_member's_sign": {"agree": 2, "disagree": 0}, "on_each_pair's_order": {"agree": 1, "disagree": 0}}, "PBEsol against r²SCAN+rVV10": {"on_each_member's_sign": {"agree": 2, "disagree": 0}, "on_each_pair's_order": {"agree": 1, "disagree": 0}, "mean_difference": 0.18, "mean_absolute_difference_as_percent_of_the_mean_size": 10.5, "mean_absolute_difference_in_changes_between_members_as_percent_of_their_mean_size": 10.5}, "LDA against r²SCAN+rVV10": {"on_each_member's_sign": {"agree": 2, "disagree": 0}, "on_each_pair's_order": {"agree": 1, "disagree": 0}, "mean_difference": 0.11, "mean_absolute_difference_as_percent_of_the_mean_size": 12.7, "mean_absolute_difference_in_changes_between_members_as_percent_of_their_mean_size": 12.7}, "RPBE against r²SCAN+rVV10": {"on_each_member's_sign": {"agree": 2, "disagree": 0}, "on_each_pair's_order": {"agree": 1, "disagree": 0}, "mean_difference": 0.08, "mean_absolute_difference_as_percent_of_the_mean_size": 9.0, "mean_absolute_difference_in_changes_between_members_as_percent_of_their_mean_size": 9.0}, "TASK against r²SCAN+rVV10": {"on_each_member's_sign": {"agree": 2, "disagree": 0}, "on_each_pair's_order": {"agree": 1, "disagree": 0}, "mean_difference": -0.17, "mean_absolute_difference_as_percent_of_the_mean_size": 8.6, "mean_absolute_difference_in_changes_between_members_as_percent_of_their_mean_size": 8.6}}}]}